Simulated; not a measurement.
{"formula": "Nb3PdC", "space_group": "Cmcm", "property": "Bader charges", "method": {"name": "r²SCAN, with Bader's analysis of the density", "program": "our DFT code", "known_error": "In our tests on over 100 crystals, our DFT code's and VASP's mean charges of an element differed by 0.01 e in the median, and by about 0.3 e at most, in perchlorates, where our DFT code's match a calculation with all the electrons."}, "notes": ["Sites are numbered by element in the order of the structure's list, and are given only where an element's atoms differ by 0.05 e or more.", "A Bader charge is not an oxidation state: in a salt it's usually smaller, and in an alloy it also counts how the atoms share the space.", "Our own script averages the atoms' charges, and gives any maximum of the density on a bond between two like atoms of a non-metal or metalloid to those atoms.", "Electrons between the atoms, as in an electride, count as an atom's unless the density has a maximum there."], "values": {"mean_charges_e": {"Nb": 1.16, "Pd": -1.5, "C": -1.97}, "charges_of_unlike_sites_e": {"Nb1": 1.05, "Nb2": 1.21}, "mean_basin_volumes_Å3": {"Nb": 14.5, "Pd": 20.9, "C": 11.4}}, "structure": {"cell": {"a": 3.163, "b": 11.031, "c": 8.685}, "sites": [["Nb", "4c", 0, 0.0405, 0.25], ["Nb", "8f", 0, 0.372, 0.0477], ["Pd", "4c", 0, 0.7449, 0.25], ["C", "4a", 0, 0, 0]], "relaxed_in": "r²SCAN", "starting_structure": "a calculated one from the Alexandria database"}, "ground_state": {"method": "r²SCAN", "program": "our DFT code", "energy_above_hull_meV_per_atom": 87, "magnetic_order": "none"}, "run_times": {"this_property": ["Our DFT code, r²SCAN single point with Bader charges (10 atoms, 648 k-points): 36 s on 4 vCPUs (AMD EPYC)."]}}